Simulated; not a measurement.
{"material": "amorphous SiO₂/largely crystalline HfO₂ with an oxide layer of 50% Ce and 50% Nb", "family": "dipole layers between amorphous silica and largely crystalline hafnia", "design": {"dopant": "Nb", "codopant": "Ce", "share": 50}, "added_cations_1e14_per_cm2": {"Ce": 3.63, "Nb": 3.63}, "method": "Learned potentials made this structure. NEP89 quenched the two films, and PET-MAD relaxed them, and then, with every mass set to 25 u, melted the middle of the stack at 5000 K, held it at 3200 K for 4.5 ps, cooled it to 1400 K in 9 ps and then to 100 K, and relaxed it. r²SCAN at 500 eV (PAW, Γ point, dipole correction) then relaxed it for up to 12 steps, towards 0.12 eV/Å. Atoms tagged 0 stayed where the potentials put them, and those tagged 2 moved as one body. The undoped stacks' and crystalline oxides' values were calculated beforehand in the DFT code, with the same PAW files. A threshold shift is the vacuum step of a blank, which is the same stack with a layer of HfO₂, less this stack's.", "check_against_measurements": "This method missed its check: for six elements, differences between mean shifts were 0.32 V off, where 0.25 was allowed and predicting no change gives 0.44. That supports a large change's direction, and not its size. The other quantities are unchecked. No measured shift was compared for Ce. No measured shift was compared for Nb.", "limits": "There is no silicon channel, gate metal or fixed charge, and the layer was put at the interface by hand. The potentials have no explicit long-range electrostatics. PET-MAD's energies favour large dipoles more than r²SCAN's do, so it probably exaggerates differences between layers. The slab's free faces can set its gap. The melt's height is fixed by an assumed volume for each oxide, which the added thickness mostly repeats.", "note": "This is one small glass. Its step scatters from glass to glass by 0.6 to 1.2 V, depending on the layer, so only the mean of many is a prediction. A state's shares are as the DFT code divides it among the atoms, and another division would give other shares.", "zero_of_the_shifts": "The blank only adds HfO₂ to HfO₂, which should shift nothing, yet its vacuum step lies 0.26 ± 0.05 V from that of the stack with no layer, for an unknown cause. So the zero of these shifts is unsure by about that much, and those from the blank were mostly more negative than the measured ones.", "threshold_shift_of_all_cells_V": {"mean": -0.477, "standard_error": 0.052, "cells": 123, "mean_from_the_stack_with_no_layer": -0.204}, "r2SCAN": {"vacuum_step_hafnia_less_silica_eV": -0.924, "slab_gap_eV": 1.534, "highest_filled_state_shares": {"O": 0.84, "Si": 0.01, "Hf": 0.01, "Nb": 0.01, "Ce": 0.13}, "lowest_empty_state_shares": {"O": 0.04, "Si": 0.0, "Hf": 0.0, "Nb": 0.0, "Ce": 0.95}, "threshold_shift_V": -0.702, "largest_force_left_eV_per_angstrom": 0.809, "dopants": {"Ce": {"effective_coordination_number": 5.8, "oxygen_bond_angstrom": 2.249, "share_of_its_oxygens_on_Si": 0.18, "share_of_its_oxygens_on_Hf": 0.64}, "Nb": {"effective_coordination_number": 4.94, "oxygen_bond_angstrom": 1.931, "share_of_its_oxygens_on_Si": 0.29, "share_of_its_oxygens_on_Hf": 0.52}}, "Si_O_Si_bridges": 43, "oxygens_on_one_Si": 10, "O_O_bonds": 0}, "structure_from_the_learned_potentials": {"cell_angstrom": [10.5, 10.5, 30.0], "elements": "O Si O O O O O O O O O O O Si Si Si O O Si Si O O O O Si Si O Si Si O Si O Si O O O O Si O Si Si O O O Si O O O O O Si O O O O O O O Si O Si O Si O O Si Si Si Si O O O O Hf O O O Hf O O O Hf O O Hf O O Hf Hf O O Hf O O O O Hf O O O O Hf Hf O Hf O Hf Hf O Hf O O O Hf O O Hf O O Hf O O O Hf Hf O Hf O O O O Hf Hf O O Hf O O O O O Hf O O O O Nb O O O O O O Nb O Nb Ce Nb O O O O O Ce O O O Ce O Ce", "tags": "10011000111011110011001000001110011011000111110101101001111000011100110012112122211122112221111112212122222121121222112122112111221221122111222111111111111111111111111111", "positions_angstrom": [[7.847, 8.734, 12.843], [8.002, 7.991, 6.255], [7.133, 3.147, 7.626], [7.951, 6.499, 9.625], [1.116, 6.028, 10.751], [8.863, 3.274, 5.718], [6.727, 7.056, 5.868], [1.797, 2.548, 8.705], [10.151, 7.708, 12.555], [5.416, 8.61, 12.784], [6.005, 5.301, 10.666], [3.029, 1.208, 6.791], [9.85, 10.21, 12.301], [6.667, 7.859, 13.541], [0.66, 4.674, 11.56], [2.61, 0.368, 13.493], [7.755, 9.486, 5.593], [6.931, 1.698, 5.369], [4.792, 4.611, 11.479], [5.136, 10.126, 12.267], [6.109, 5.636, 8.001], [7.339, 0.576, 7.729], [0.126, 3.688, 10.408], [2.779, 5.827, 8.606], [5.842, 5.8, 6.414], [6.678, 1.872, 8.496], [9.803, 2.257, 8.174], [6.895, 0.259, 6.17], [4.28, 8.8, 9.664], [2.309, 9.319, 13.721], [10.375, 6.457, 13.504], [10.271, 7.116, 8.386], [10.006, 3.238, 6.855], [4.197, 0.496, 13.252], [4.665, 4.863, 13.097], [5.298, 10.439, 6.173], [4.947, 3.002, 11.28], [6.383, 2.218, 11.512], [10.113, 4.796, 7.301], [2.876, 5.554, 7.007], [8.895, 7.682, 9.044], [7.083, 2.112, 10.038], [7.131, 3.166, 12.619], [4.48, 9.902, 10.812], [9.178, 8.82, 11.949], [2.397, 3.986, 15.176], [8.03, 8.326, 7.839], [3.505, 5.421, 10.978], [1.516, 6.285, 6.422], [6.248, 7.829, 15.085], [0.227, 0.975, 11.92], [4.183, 9.732, 8.338], [6.357, 0.69, 12.051], [0.881, 2.665, 6.206], [4.234, 6.1, 6.283], [9.1, 8.663, 10.323], [1.816, 0.855, 12.169], [2.942, 7.937, 10.051], [2.552, 6.366, 10.087], [3.01, 3.944, 6.813], [10.464, 6.344, 6.962], [6.355, 4.455, 5.598], [4.367, 0.51, 7.376], [1.763, 4.095, 12.619], [0.086, 1.131, 10.319], [6.356, 6.312, 9.452], [2.219, 2.569, 7.125], [7.271, 3.165, 6.013], [0.338, 2.42, 9.418], [5.497, 7.703, 9.552], [9.401, 7.14, 5.956], [5.075, 1.674, 8.279], [4.053, 9.883, 20.797], [9.295, 9.981, 24.203], [2.379, 9.237, 19.161], [0.356, 4.403, 20.439], [5.795, 8.517, 22.81], [9.275, 5.663, 20.559], [2.295, 0.74, 22.623], [2.296, 3.266, 22.812], [7.546, 0.774, 24.579], [9.556, 6.058, 17.049], [4.123, 4.614, 20.586], [0.486, 7.004, 21.031], [7.544, 7.399, 23.1], [4.043, 6.025, 24.571], [5.771, 7.047, 18.983], [4.347, 3.278, 18.878], [2.296, 9.982, 24.205], [4.046, 8.833, 24.631], [9.293, 0.735, 22.62], [5.744, 0.53, 20.459], [7.557, 1.882, 21.019], [4.157, 4.849, 17.435], [9.253, 1.886, 19.002], [9.519, 9.505, 18.904], [7.602, 3.099, 19.392], [4.045, 0.775, 24.575], [2.295, 8.516, 22.812], [10.462, 9.952, 15.526], [5.796, 5.992, 22.618], [2.184, 5.268, 20.643], [4.045, 2.15, 23.104], [9.295, 3.26, 22.815], [5.795, 4.734, 24.2], [7.542, 3.585, 24.63], [4.044, 7.401, 23.101], [0.378, 3.145, 18.601], [7.544, 8.833, 24.626], [2.423, 5.78, 17.381], [3.953, 1.907, 20.676], [0.546, 3.582, 24.63], [7.614, 4.531, 20.86], [5.796, 9.984, 24.203], [9.297, 8.512, 22.812], [0.542, 6.023, 24.58], [9.417, 0.486, 20.491], [7.711, 6.881, 17.149], [9.298, 5.984, 22.619], [2.239, 0.471, 20.492], [2.289, 5.989, 22.621], [4.046, 3.584, 24.629], [0.637, 4.744, 17.112], [0.614, 8.24, 19.383], [0.545, 7.395, 23.105], [9.033, 4.421, 18.514], [5.865, 5.722, 20.519], [5.572, 9.571, 18.881], [0.546, 8.832, 24.631], [7.544, 6.026, 24.571], [7.55, 9.943, 20.547], [2.295, 4.733, 24.203], [7.544, 2.148, 23.105], [7.58, 7.092, 20.916], [5.984, 1.89, 18.96], [0.546, 2.147, 23.104], [5.795, 3.267, 22.809], [10.158, 2.154, 12.875], [6.088, 4.402, 18.898], [0.576, 1.796, 20.993], [5.798, 0.741, 22.623], [9.295, 4.732, 24.203], [0.543, 0.772, 24.575], [2.301, 3.972, 18.91], [7.16, 6.294, 13.223], [9.833, 6.625, 15.011], [4.13, 8.368, 19.353], [6.188, 4.625, 15.353], [3.779, 7.575, 17.595], [2.175, 6.606, 19.226], [2.13, 1.36, 14.717], [0.706, 7.356, 17.275], [9.478, 6.913, 18.989], [2.944, 5.209, 13.987], [4.195, 7.218, 20.936], [7.321, 4.537, 13.974], [0.347, 3.026, 14.641], [2.294, 1.185, 16.786], [9.966, 5.11, 12.648], [0.567, 9.753, 20.821], [3.296, 6.386, 15.43], [2.649, 9.948, 16.621], [1.649, 1.326, 18.691], [5.566, 6.458, 16.647], [3.812, 2.073, 17.274], [1.504, 6.474, 13.65], [8.821, 4.125, 14.992], [1.203, 8.602, 15.381], [0.542, 2.233, 16.663], [7.626, 8.416, 18.984]]}, "structure_after_r2SCAN": {"cell_angstrom": [10.5, 10.5, 30.0], "elements": "O Si O O O O O O O O O O O Si Si Si O O Si Si O O O O Si Si O Si Si O Si O Si O O O O Si O Si Si O O O Si O O O O O Si O O O O O O O Si O Si O Si O O Si Si Si Si O O O O Hf O O O Hf O O O Hf O O Hf O O Hf Hf O O Hf O O O O Hf O O O O Hf Hf O Hf O Hf Hf O Hf O O O Hf O O Hf O O Hf O O O Hf Hf O Hf O O O O Hf Hf O O Hf O O O O O Hf O O O O Nb O O O O O O Nb O Nb Ce Nb O O O O O Ce O O O Ce O Ce", "tags": "10011000111011110011001000001110011011000111110101101001111000011100110012112122211122112221111112212122222121121222112122112111221221122111222111111111111111111111111111", "positions_angstrom": [[8.159, 8.649, 12.991], [8.002, 7.991, 6.255], [7.133, 3.147, 7.626], [8.014, 6.458, 9.599], [1.242, 5.938, 10.778], [8.863, 3.274, 5.718], [6.727, 7.056, 5.868], [1.797, 2.548, 8.705], [10.394, 7.588, 12.385], [5.745, 8.463, 12.651], [6.147, 5.237, 10.616], [3.029, 1.208, 6.791], [10.07, 10.122, 12.314], [6.941, 7.705, 13.495], [0.734, 4.587, 11.546], [2.77, 0.068, 13.405], [7.755, 9.486, 5.593], [6.931, 1.698, 5.369], [4.962, 4.54, 11.427], [5.378, 9.995, 12.23], [6.109, 5.636, 8.001], [7.339, 0.576, 7.729], [0.099, 3.656, 10.405], [2.779, 5.827, 8.606], [5.842, 5.8, 6.414], [6.678, 1.872, 8.496], [9.803, 2.257, 8.174], [6.895, 0.259, 6.17], [4.369, 8.775, 9.646], [2.386, 9.039, 13.618], [10.605, 6.453, 13.466], [10.271, 7.116, 8.386], [10.006, 3.238, 6.855], [4.366, 0.214, 13.257], [4.851, 4.828, 13.022], [5.298, 10.439, 6.173], [5.154, 2.925, 11.33], [6.596, 2.154, 11.517], [10.113, 4.796, 7.301], [2.876, 5.554, 7.007], [8.895, 7.682, 9.044], [7.186, 2.034, 10.007], [7.5, 3.088, 12.515], [4.689, 9.856, 10.782], [9.381, 8.742, 11.953], [2.722, 3.678, 15.062], [8.03, 8.326, 7.839], [3.643, 5.29, 10.897], [1.516, 6.285, 6.422], [6.428, 7.562, 15.001], [0.427, 0.899, 11.921], [4.183, 9.732, 8.338], [6.536, 0.642, 12.089], [0.881, 2.665, 6.206], [4.234, 6.1, 6.283], [9.11, 8.646, 10.338], [2.02, 0.684, 12.102], [3.07, 7.879, 10.11], [2.662, 6.307, 10.11], [3.01, 3.944, 6.813], [10.464, 6.344, 6.962], [6.355, 4.455, 5.598], [4.367, 0.51, 7.376], [1.903, 3.96, 12.508], [0.203, 1.101, 10.334], [6.423, 6.293, 9.431], [2.219, 2.569, 7.125], [7.271, 3.165, 6.013], [0.344, 2.392, 9.414], [5.584, 7.687, 9.514], [9.401, 7.14, 5.956], [5.075, 1.674, 8.279], [4.402, 9.261, 20.61], [9.661, 9.378, 24.003], [2.739, 8.719, 18.889], [0.767, 3.856, 20.322], [6.161, 7.915, 22.61], [9.647, 5.088, 20.325], [2.661, 0.138, 22.423], [2.662, 2.663, 22.611], [7.911, 0.172, 24.379], [9.885, 5.566, 16.765], [4.502, 4.024, 20.392], [0.836, 6.455, 20.81], [7.91, 6.796, 22.9], [4.409, 5.423, 24.371], [6.053, 6.486, 18.796], [4.716, 2.728, 18.656], [2.661, 9.38, 24.004], [4.412, 8.23, 24.431], [9.659, 0.132, 22.42], [6.096, -0.041, 20.259], [7.893, 1.275, 20.823], [4.558, 4.389, 17.252], [9.595, 1.279, 18.843], [9.854, 8.931, 18.741], [7.958, 2.527, 19.229], [4.411, 0.172, 24.374], [2.661, 7.913, 22.612], [11.765, 9.563, 16.455], [6.162, 5.389, 22.418], [2.587, 4.746, 20.45], [4.411, 1.548, 22.904], [9.661, 2.658, 22.615], [6.161, 4.132, 24.0], [7.908, 2.982, 24.43], [4.409, 6.799, 22.901], [0.744, 2.528, 18.596], [7.91, 8.23, 24.426], [2.722, 5.148, 17.213], [4.33, 1.302, 20.511], [0.912, 2.979, 24.43], [7.971, 3.948, 20.705], [6.162, 9.381, 24.003], [9.662, 7.909, 22.612], [0.908, 5.42, 24.38], [9.762, -0.127, 20.301], [7.999, 6.322, 16.982], [9.664, 5.382, 22.419], [2.614, -0.109, 20.306], [2.655, 5.387, 22.421], [4.412, 2.982, 24.429], [0.912, 4.196, 16.904], [0.976, 7.69, 19.153], [0.91, 6.793, 22.905], [9.421, 3.837, 18.469], [6.232, 5.124, 20.322], [5.922, 8.991, 18.707], [0.912, 8.229, 24.431], [7.91, 5.423, 24.371], [7.896, 9.348, 20.366], [2.66, 4.131, 24.003], [7.91, 1.545, 22.905], [7.948, 6.504, 20.681], [6.323, 1.318, 18.762], [0.911, 1.544, 22.904], [6.161, 2.664, 22.609], [10.419, 2.05, 12.941], [6.472, 3.842, 18.7], [0.93, 1.242, 20.753], [6.164, 0.138, 22.422], [9.661, 4.13, 24.003], [0.909, 0.17, 24.375], [2.662, 3.481, 18.701], [7.471, 6.17, 13.084], [9.974, 6.569, 14.921], [4.469, 7.802, 19.19], [6.637, 4.356, 15.02], [4.062, 7.118, 17.366], [2.56, 6.076, 19.025], [2.311, 1.02, 14.668], [1.157, 6.726, 17.033], [9.862, 6.354, 18.734], [3.11, 4.928, 13.814], [4.503, 6.612, 20.751], [7.899, 4.451, 13.806], [0.646, 2.738, 14.836], [2.662, 0.549, 16.637], [10.097, 5.059, 12.67], [0.949, 9.175, 20.616], [3.579, 6.017, 15.305], [3.768, 9.635, 16.243], [2.104, 0.815, 18.562], [5.86, 6.008, 16.474], [4.056, 1.726, 17.049], [1.718, 6.31, 13.672], [9.265, 4.055, 15.128], [2.33, 8.087, 15.581], [0.804, 1.72, 16.637], [7.97, 7.836, 18.806]]}, "run_times": ["melt and quench of 2 cells with the learned potential PET-MAD, 64 runs (170 atoms): 2,594 to 6,460 s each on 4 vCPUs (AMD EPYC, Intel Xeon).", "r²SCAN relaxation, 128 runs (170 atoms): 470 to 13,228 s each on 16 vCPUs (AMD EPYC, Intel Xeon).", "HSE06 single point, 4 runs (170 atoms): 803 to 1,091 s each on 16 vCPUs (AMD EPYC)."]}